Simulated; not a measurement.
{"formula": "Ba2InOsO6", "space_group": "Fm-3m", "property": "electric field gradients and quadrupole couplings", "method": {"name": "r²SCAN", "program": "dft", "known_error": "In our tests on 74 crystals, none a known magnet or with a U, 83 quadrupole couplings lay typically 10% from the measured ones, but small ones can be far off, and in four salts with nearly degenerate d orbitals Fe's Mössbauer splittings were mostly 1.6 to 3 times too large."}, "notes": ["The gradients are for atoms at rest. Vzz is the tensor's principal value of largest size. A coupling is the size of eQVzz/h, for the isotope's tabulated quadrupole moment Q (Stone, IAEA, INDC(NDS)-0833, 2021).", "Spin–orbit coupling is left out, which can move the gradients at and beside In and Os. In our tests it moved some heavy elements' by next to nothing, and Bi's in Bi₂Se₃ by over half.", "The gradients are those of the magnetic state, whose order, uneven filling of the orbitals or slight distortion can give a site a gradient or an asymmetry that the structure's symmetry forbids. Where it makes a site's atoms differ, the largest is given. An NQR line leaves out the hyperfine field of that order, which would split it.", "The remaining notes are on the crystal's structure and ground state.", "The magnetic orders were compared without spin–orbit coupling, which is strong on Os, and can change which is lowest.", "r²SCAN can choose the wrong magnetic order, or give one to a crystal that really has none."], "caution": "The crystal's structure or ground state is in some doubt; see the notes after the results.", "structure": {"cell": {"a": 8.237}, "sites": [["Ba", "8c", 0.25, 0.25, 0.25], ["In", "4a", 0, 0, 0], ["Os", "4b", 0.5, 0.5, 0.5], ["O", "24e", 0.2608, 0, 0]], "relaxed_in": "r²SCAN", "starting_structure": "a calculated one from the Materials Cloud three-dimensional crystals database, as copied in the data set Massive Atomic Diversity"}, "values": {"sites": {"Ba": {"Vzz_1e21_V_per_m2": 0.148, "asymmetry": 0.0, "isotope": "137Ba", "quadrupole_coupling_size_MHz": 0.845, "highest_NQR_line_MHz": 0.423}, "In": {"Vzz_1e21_V_per_m2": -0.012, "asymmetry": 0.0, "isotope": "115In", "quadrupole_coupling_size_MHz": 0.22, "highest_NQR_line_MHz": 0.037}, "Os": {"Vzz_1e21_V_per_m2": null}, "O": {"Vzz_1e21_V_per_m2": 9.43, "asymmetry": 0.01, "Vzz_axis": "along ⟨100⟩ (along its bonds to In and Os)", "isotope": "17O", "quadrupole_coupling_size_MHz": 5.84, "highest_NQR_line_MHz": 1.75}}}, "ground_state": {"method": "r²SCAN", "program": "dft", "energy_above_hull_meV_per_atom": 0, "magnetic_order": "antiferromagnetic"}, "notes_on_the_results": {"notes": ["In 10²¹ V/m², Vzz comes out as +0.02 (asymmetry 0.00) at Os. That isn't given as a value, since this run lacks the harder PAW data that we use for that element.", "Among the atoms of O, Vzz lies along 3 different directions.", "By Löwdin's projections, O's p orbital along the axis of Vzz holds 1.52 electrons, and the two across it 1.74 each on average. These counts move charge from anions to cations, so they compare only between sites with like neighbours, and to about 0.03 electron. In our tests such counts followed large changes of a gradient, but not always those of about 10%.", "The remaining notes are on the crystal's structure and ground state.", "Without a U, the gap in r²SCAN of a compound with moments on an open d shell can be several times too narrow."]}, "run_times": {"this_property": ["r²SCAN single point with electric field gradients (20 atoms, 150 k-points, spin-polarised): 19 s on 16 vCPUs (AMD EPYC).", "r²SCAN single point (20 atoms, 150 k-points, spin-polarised): 24 s on 16 vCPUs (AMD EPYC).", "Together these used 11 vCPU-minutes."]}}